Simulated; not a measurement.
{"formula": "BaSr2Y6O12", "space_group": "P-6", "property": "surface energy and band edges", "of": {"face": "(1 0 -1 0)", "terminations": ["O, with O at 0.76 Å and Sr at 1.24 Å beneath it as cut", "2 O, with BaY2 at 1.06 Å beneath it as cut"]}, "method": {"name": "r²SCAN on a slab, with HSE06 for the band edges that are marked so", "program": "dft", "known_error": "In our tests on ten faces, ionisation energies were on average 0.4 eV off in HSE06 and 0.8 in r²SCAN, and up to 1.1 and 1.7 too low (MgO), and seven faces' affinities 0.3 and 0.4 eV off on average, and up to 0.9 and 1.2; the surface energy is untested."}, "notes": ["The band edges are the crystal's own, and leave out the face's states in the gap, which either side may hold.", "The cut breaks 8.5 Ba–O (2.79 to 3.05 Å), 5.7 Sr–O (2.58 Å) and 5.7 Y–O (2.23 Å) bonds per nm², besides 2.8 Sr–O (3.21 Å) contacts, for the two new faces together.", "The slab's two sides differ, so its energy and stress are their means, and any pair of numbers is in the order of the terminations.", "The slab is bare and stoichiometric. A learned potential (PET-OMat) chose its cut and starting positions, from which r²SCAN relaxed it, with its middle held. A reconstruction may have been missed.", "The remaining notes are on the crystal's structure and ground state.", "The gap in r²SCAN is typically 20 to 30% too narrow, by our tests."], "caution": "Some of these results are doubtful; see the notes after them.", "values": {"mean_surface_energy_J_per_m2": 1.01, "ionisation_energy_eV": [5.51, 6.21], "electron_affinity_eV": [2.04, 2.75], "ionisation_energy_hse06_eV": [6.19, 6.93], "electron_affinity_hse06_eV": [1.76, 2.5], "filled_surface_states_above_valence_top_eV": 0.36, "mean_tensile_surface_stress_averaged_over_directions_N_per_m": 0.3, "outer_atoms_move_out_from_slab_middle_A": [{"O": -0.39}, {"O": -0.19}]}, "structure": {"cell": {"a": 10.29, "c": 3.437}, "sites": [["Ba", "1a", 0, 0, 0], ["Sr", "1c", "1/3", "2/3", 0], ["Sr", "1f", "2/3", "1/3", 0.5], ["Y", "3j", 0.3481, 0.0016, 0], ["Y", "3k", 0.0022, 0.6552, 0.5], ["O", "3j", 0.1153, 0.806, 0], ["O", "3j", 0.5219, 0.3932, 0], ["O", "3k", 0.1232, 0.5197, 0.5], ["O", "3k", 0.2798, 0.1011, 0.5]], "relaxed_in": "r²SCAN", "starting_structure": "a calculated one from the Materials Project", "slab": {"atoms": 63, "thickness_A": 26.7, "surface_cell": {"a": 3.44, "b": 10.29, "gamma": 90.0}}}, "ground_state": {"method": "r²SCAN", "program": "dft", "energy_above_hull_meV_per_atom": 16, "magnetic_order": "none"}, "notes_on_the_results": {"notes": ["Relaxing forms new Sr–O bonds of 2.36 Å in place of severed ones.", "Another cut of this face, which the learned potential puts about as low or lower, wasn't calculated to the end or failed a check."]}, "run_times": {"this_property": ["The learned potential PET-OMat, first guess at the structure, which DFT may not use (21 atoms): 13 s on 4 vCPUs (AMD EPYC).", "The learned potential PET-OMat, screening and relaxations of candidate slabs, 4 runs (at most 128 atoms): from 86 s (1 face) to 4.2 min (10 faces) on 16 vCPUs, summing to 11 min.", "r²SCAN single point, 19 runs: from 16 s (42 atoms, 30 k-points) to 20 min (126 atoms, 32 k-points, cell with vacuum) on 16 vCPUs, summing to 89 min.", "r²SCAN single point, 4 runs: from 18 s (21 atoms, 36 k-points) to 86 s (42 atoms, 8 k-points, cell with vacuum) on 4 vCPUs (Intel Xeon), summing to 3.0 min.", "r²SCAN relaxation in a fixed cell, 4 runs (cell with vacuum): from 22 s (42 atoms, 10 k-points, 6 steps) to 2.5 min (126 atoms, 3 k-points, 7 steps) on 16 vCPUs, summing to 7.2 min.", "r²SCAN single point with band energies, 2 runs (cell with vacuum): 1.8 min (63 atoms, 12 k-points, bands at 23 k-points) and 3.7 min (126 atoms, 6 k-points, bands at 17 k-points) on 16 vCPUs.", "r²SCAN single point with band energies (21 atoms, 24 k-points, bands at 1 k-point): 15 s on 4 vCPUs (Intel Xeon).", "HSE06 single point, 3 runs: from 69 s (21 atoms, 24 k-points) to 2.1 min (42 atoms, 8 k-points, cell with vacuum) on 16 vCPUs, summing to 4.8 min.", "Together these used 31 vCPU-hours.", "These runs were for 7 cuts of its faces together."]}}